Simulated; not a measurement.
{"formula": "Ce9Ni26P12", "space_group": "P-6m2", "property": "electric field gradients and quadrupole couplings", "method": {"name": "r²SCAN", "program": "our DFT code", "known_error": "In our tests on 74 crystals, none a known magnet or with a U, 83 quadrupole couplings lay typically 10% from the measured ones, but small ones can be far off, and in four salts with nearly degenerate d orbitals Fe's Mössbauer splittings were mostly 1.6 to 3 times too large."}, "notes": ["The gradients are for atoms at rest. Vzz is the tensor's principal value of largest size. A coupling is the size of eQVzz/h, for the isotope's tabulated quadrupole moment Q (Stone, IAEA, INDC(NDS)-0833, 2021). A site's number counts its element's sites in the structure's order.", "Spin–orbit coupling is left out, which can move the gradients at and beside Ce. In our tests it moved some heavy elements' by next to nothing, and Bi's in Bi₂Se₃ by over half.", "The gradients are those of the magnetic state, whose order, uneven filling of the orbitals or slight distortion can give a site a gradient or an asymmetry that the structure's symmetry forbids. Where it makes a site's atoms differ, the largest is given. An NQR line leaves out the hyperfine field of that order, which would split it.", "The remaining notes are on the crystal's structure and ground state.", "r²SCAN leaves the 4f electron of trivalent Ce at the Fermi level, which can make an insulator a metal. A partly filled 4f shell has several states in r²SCAN, and a calculation can end in one that is up to 0.1 eV per atom above the lowest.", "r²SCAN can give a metal moments that are too large, or that the real one lacks, and can choose the wrong order."], "caution": "Some of these results are doubtful; see the notes after them.", "values": {"sites": {"Ce1": {"Vzz_1e21_V_per_m2": null}, "Ce2": {"Vzz_1e21_V_per_m2": null}, "Ce3": {"Vzz_1e21_V_per_m2": null}, "Ni1": {"Vzz_1e21_V_per_m2": 5.41, "asymmetry": 0.0, "Vzz_axis": "along c", "isotope": "61Ni", "quadrupole_coupling_size_MHz": 21.2, "highest_NQR_line_MHz": 10.6}, "Ni2": {"Vzz_1e21_V_per_m2": 8.7, "asymmetry": 0.0, "Vzz_axis": "along c", "isotope": "61Ni", "quadrupole_coupling_size_MHz": 34.1, "highest_NQR_line_MHz": 17.0}, "Ni3": {"Vzz_1e21_V_per_m2": 1.23, "asymmetry": 0.66, "Vzz_axis": "at right angles to c", "isotope": "61Ni", "quadrupole_coupling_size_MHz": 4.83, "highest_NQR_line_MHz": 2.58}, "Ni4": {"Vzz_1e21_V_per_m2": 2.08, "asymmetry": 0.05, "Vzz_axis": "at right angles to c", "isotope": "61Ni", "quadrupole_coupling_size_MHz": 8.13, "highest_NQR_line_MHz": 4.07}, "Ni5": {"Vzz_1e21_V_per_m2": 6.62, "asymmetry": 0.34, "Vzz_axis": "along c", "isotope": "61Ni", "quadrupole_coupling_size_MHz": 25.9, "highest_NQR_line_MHz": 13.2}, "Ni6": {"Vzz_1e21_V_per_m2": -1.64, "asymmetry": 0.28, "Vzz_axis": "at right angles to c", "isotope": "61Ni", "quadrupole_coupling_size_MHz": 6.4, "highest_NQR_line_MHz": 3.25}, "Ni7": {"Vzz_1e21_V_per_m2": 2.48, "asymmetry": 0.45, "Vzz_axis": "at right angles to c", "isotope": "61Ni", "quadrupole_coupling_size_MHz": 9.73, "highest_NQR_line_MHz": 5.03}, "Ni8": {"Vzz_1e21_V_per_m2": -2.21, "asymmetry": 0.63, "Vzz_axis": "at right angles to c", "isotope": "61Ni", "quadrupole_coupling_size_MHz": 8.65, "highest_NQR_line_MHz": 4.6}, "P1": {"Vzz_1e21_V_per_m2": 1.89, "asymmetry": 0.43}, "P2": {"Vzz_1e21_V_per_m2": -1.69, "asymmetry": 0.73}, "P3": {"Vzz_1e21_V_per_m2": 1.0, "asymmetry": 0.81}}}, "structure": {"cell": {"a": 14.229, "c": 3.826}, "sites": [["Ce", "3j", 0.2415, 0.7585, 0], ["Ce", "3j", 0.5259, 0.4741, 0], ["Ce", "3k", 0.9092, 0.0908, 0.5], ["Ni", "1a", 0, 0, 0], ["Ni", "1d", "1/3", "2/3", 0.5], ["Ni", "3j", 0.7313, 0.2687, 0], ["Ni", "3k", 0.144, 0.856, 0.5], ["Ni", "3k", 0.432, 0.568, 0.5], ["Ni", "3k", 0.6107, 0.3893, 0.5], ["Ni", "6l", 0.0035, 0.285, 0], ["Ni", "6m", 0.4093, 0.121, 0.5], ["P", "3j", 0.0932, 0.9068, 0], ["P", "3j", 0.8186, 0.1814, 0], ["P", "6m", 0.0571, 0.3874, 0.5]], "relaxed_in": "r²SCAN", "starting_structure": "a measured one from the Crystallography Open Database"}, "ground_state": {"method": "r²SCAN", "program": "our DFT code", "energy_above_hull_meV_per_atom": 40, "magnetic_order": "ferrimagnetic", "kind_of_order_is_decided_in_this_method": false}, "notes_on_the_results": {"notes": ["Those differ slightly, which adds to the error of any difference between the runs, and can by itself fail a check.", "In 10²¹ V/m², Vzz comes out as −5.95 (asymmetry 1.00) at Ce1, −5.07 (asymmetry 0.94) at Ce2 and +1.71 (asymmetry 0.97) at Ce3. That isn't given as a value, since the f shell may be partly filled, and this calculation can't be relied on for which of its orbitals are filled.", "By Löwdin's projections, Ni1's d orbitals hold 8.83 electrons, and dxy + dx²−y² − (dxz + dyz)/2 − dz² is −0.08, with z along the axis of Vzz; Ni2's d orbitals hold 8.83 electrons, and dxy + dx²−y² − (dxz + dyz)/2 − dz² is −0.01, with z along the axis of Vzz; Ni5's d orbitals hold 8.85 electrons, and dxy + dx²−y² − (dxz + dyz)/2 − dz² is −0.09, with z along the axis of Vzz. These counts move charge from anions to cations, so they compare only between sites with like neighbours, and to about 0.03 electron. A positive imbalance makes Vzz more positive, but uneven p orbitals, which aren't counted, often outweigh it.", "The gradient at Ni1, Ni2, Ni3, Ni4, Ni5, Ni6, Ni7 and Ni8 is less sure than the known error says. In our repeats of gradients over 0.3 × 10²¹ V/m² that passed our other checks, our DFT code's and VASP's sizes differed by over a quarter at 17 of 48 sites of Ni and 12 of 44 of Ir, against 4% of all others.", "At P1, P2 and P3, a coarser mesh of k-points may change the gradient by up to a quarter, or by 0.04 × 10²¹ V/m² where it is small.", "Where the asymmetry is near 1, Vzz's sign and axis say little.", "The remaining notes are on the crystal's structure and ground state.", "Its volume ends 6% smaller than in the measured structure from which it began, which is beyond the usual error.", "An atom of Ni has a shortest bond of 2.30 Å, against 2.43 in the starting structure. So it may have ended in a lower spin state than the real crystal's, and then the structure, moments and gap aren't the real one's.", "The magnetic order is undecided, since the lowest states are too close to rank with confidence."]}, "run_times": {"this_property": ["Our DFT code, r²SCAN single point, 9 runs (47 atoms, spin-polarised): from 2.5 min to 5.4 min (both of those: 81 k-points, light settings) on 16 vCPUs (Intel Xeon), summing to 33 min.", "Our DFT code, r²SCAN single point with electric field gradients, 2 runs (47 atoms, spin-polarised): 37 min (224 k-points) and 41 min (99 k-points) on 32 vCPUs.", "Our DFT code, r²SCAN single point with electric field gradients, with its SCF unconverged (47 atoms, 99 k-points, spin-polarised): 40 min on 16 vCPUs (Intel Xeon).", "Our DFT code, r²SCAN single point, with its SCF unconverged (47 atoms, 208 k-points, spin-polarised): 54 min on 16 vCPUs (Intel Xeon).", "Our DFT code, r²SCAN single point (47 atoms, 208 k-points, spin-polarised): 95 min on 32 vCPUs (Intel Xeon).", "Together these used 126 vCPU-hours."]}}